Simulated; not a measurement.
{"conductor": "TaN (WC type)", "boundary": "(21-32) twin boundary", "disorientation_deg": 76, "series": ["The resistance of grain boundaries in TaN (WC type): twins by 180° about the boundary's normal", "The resistance of the (21-32) twin boundary in WC type conductors"], "method": "Landauer transmission at zero bias between two semi-infinite perfect crystals, from plane-wave PAW DFT in our DFT code, in r²SCAN, PBEsol and LAK (the meta-GGA of Lebeda, Aschebrock and Kümmel), all on one structure. The junction's potential comes from a slab of 176 atoms, with about 25 Å or more of each crystal, k-points that span 57 Å or more, Fermi–Dirac occupations at 300 K and no search for lower electronic states. Each crystal's potential comes from a bulk run of its own. The plane waves fade out smoothly around 510 eV in r²SCAN, 480 eV in PBEsol and 570 eV in LAK. The conductance per area, G, is averaged over the electrons' energies at 300 K, with the atoms at rest, and is summed over 1,500 inequivalent k-points in r²SCAN, which the program refined. With G₁ and G₂ the perfect crystals' ballistic conductances, the specific resistance is 1/G − (1/G₁ + 1/G₂)/2, a formula that takes the arriving electrons' directions to be randomised. 1 fΩ m² is 10⁻¹⁵ Ω m². In r²SCAN, PBEsol and LAK we left out the program's second self-consistent run, at 300 K and on refined k-points.", "structure_found_by": "The clean boundary is flat, ordered and at 0 K. 4,269 trials on interatomic potentials, ranked by the learned potential PET-MAD, proposed its forms, at the crystal's own composition. r²SCAN relaxed the best in a periodic bicrystal, whose boundaries are about 14 Å apart, and this is the lowest that ended soundly, or the simplest that ties with it. It was then set between two perfect crystals at r²SCAN's lattice, which were held at the offset of that bicrystal's grains, and r²SCAN relaxed the 21 Å between them again, in a slab with about 7 Å or more of each.", "tests": "On 15 ordered grain boundaries in 11 conductors, 25 Å of each crystal in the slab changed the resistance by at most 0.5%. Relaxing a region about 10 Å thicker around each of those boundaries changed its resistance by at most 2%. As a second code, SIESTA with TBtrans repeated 200 of our smaller ordered boundaries in PBEsol, on the same structures and by the same formula. Of those, 95 had a guest, and 183 were drawn at random. It gave no result on 2 more. Our DFT code's whole resistance differed from SIESTA's by a median 1.3%, and by at most 20%.", "lab_check": "We found no usable measurement of the resistance of a boundary or fault in such a compound. On elemental metals' clean boundaries this method missed its lab check, as in earlier studies, since real polycrystals resisted up to several times as much.", "doubts": ["Some of these results are doubtful; see the notes after them."], "results": {"r²SCAN": {"specific_resistance_fOhm_m2": 121, "conductance_per_fOhm_m2": 0.006563, "perfect_crystal's_ballistic_conductance_per_fOhm_m2": 0.0319, "percent_of_channels_reflected": 79.4, "program's_estimate_of_the_k_sum's_error_in_the_conductance_percent": 1.0}, "PBEsol": {"specific_resistance_fOhm_m2": 69.2, "conductance_per_fOhm_m2": 0.01075, "perfect_crystal's_ballistic_conductance_per_fOhm_m2": 0.042, "percent_of_channels_reflected": 74.4, "program's_estimate_of_the_k_sum's_error_in_the_conductance_percent": 1.0}, "LAK": {"specific_resistance_fOhm_m2": 140, "conductance_per_fOhm_m2": 0.005619, "perfect_crystal's_ballistic_conductance_per_fOhm_m2": 0.0262, "percent_of_channels_reflected": 78.5, "program's_estimate_of_the_k_sum's_error_in_the_conductance_percent": 1.0}, "PBEsol+SOC": {"no_result": "It ran out of memory."}}, "range_across_methods_as_percent_of_their_mean": 64.1, "resistivity_that_one_such_boundary_across_a_line_every_10_nm_would_add_uOhm_cm": {"r²SCAN": 1210, "PBEsol": 692, "LAK": 1400}, "copper_calculated_likewise": {"boundary": "Σ5 (210)[001] symmetric tilt boundary", "specific_resistance_fOhm_m2": {"r²SCAN": 0.142, "PBEsol": 0.14, "LAK": 0.146}, "this_boundary's_over_that": {"r²SCAN": 850, "PBEsol": 490, "LAK": 960}}, "the_boundary": {"about": "In r²SCAN, for the clean boundary in the periodic bicrystal. A bond joins unlike atoms within 2.78 Å. An atom is disturbed if its neighbours lie, as a root mean square, over a tenth of the shortest bond from their places in either grain.", "lattice_constants_A": [2.937, 2.937, 2.885], "energy_J_m2": 3.367, "excess_volume_A3_per_A2": 0.63, "repeat's_area_A2": 26.9, "the_boundary's_plane_is": "no mirror or glide plane", "disturbed_atoms_per_nm2": 55.7, "net_bonds_missing_per_nm2": 26.0, "shortest_distances_A": {"bicrystal": {"N–N": 2.65, "N–Ta": 1.99, "Ta–Ta": 2.76}, "bulk": {"N–N": 2.88, "N–Ta": 2.23, "Ta–Ta": 2.88}}}, "its_electrons": {"method": "r²SCAN", "percent_reflected_at_0.15_eV_below_the_Fermi_level_at_it_and_0.15_eV_above": [66, 80, 91], "least_and_most_Bader_charge_e": {"between_the_crystals": {"Ta": [1.27, 1.94], "N": [-1.7, -1.63]}, "in_the_lower_crystal": {"N": -1.66, "Ta": 1.66}}}, "structure": {"repeat_in_the_plane_A": [[4.1164, 0.0, 0.0], [-0.0732, 6.5428, 0.0]], "lower_crystal": {"fills_the_heights_below_A": 4.114, "vectors_A": [[4.1164, 0.0, 0.0], [-0.0732, 6.5428, 0.0], [-1.0474, 2.6242, 0.7999]], "atoms_A": [["Ta", 1.092, 6.793, 5.047], ["N", 1.128, 6.157, 7.18]]}, "atoms_between_A": [["Ta", 2.139, 4.169, 4.247], ["N", 0.08, 4.828, 4.781], ["Ta", 1.165, 0.25, 5.047], ["N", 3.224, 0.91, 5.58], ["Ta", 0.119, 2.875, 5.849], ["N", 2.177, 3.535, 6.38], ["Ta", 3.187, 5.498, 6.648], ["N", 1.13, 6.157, 7.177], ["Ta", 2.214, 1.582, 7.447], ["N", 0.157, 2.242, 7.979], ["Ta", 1.165, 4.206, 8.251], ["N", 3.228, 4.867, 8.777], ["Ta", 0.191, 0.287, 9.044], ["N", 2.252, 0.951, 9.57], ["Ta", 3.269, 2.908, 9.854], ["N", 1.204, 3.581, 10.402], ["Ta", 2.213, 5.546, 10.656], ["N", 0.145, 6.202, 11.167], ["Ta", 1.258, 1.626, 11.451], ["N", 3.341, 2.255, 11.896], ["Ta", 0.148, 4.233, 12.305], ["N", 2.324, 5.043, 12.683], ["Ta", 3.327, 0.398, 13.038], ["N", 1.28, 0.778, 13.435], ["Ta", 1.146, 2.426, 14.546], ["Ta", 1.337, 5.403, 14.588], ["N", 3.258, 1.894, 14.964], ["N", 3.9, 5.672, 15.821], ["Ta", 3.049, 3.713, 16.082], ["N", 1.002, 3.02, 16.624], ["Ta", 3.986, 1.016, 16.838], ["N", 1.944, 0.458, 17.492], ["Ta", 0.89, 5.017, 17.649], ["N", 2.939, 4.343, 18.199], ["Ta", 1.912, 2.369, 18.465], ["N", 3.967, 1.709, 18.989], ["Ta", 2.884, 6.298, 19.264], ["N", 0.834, 5.636, 19.812], ["Ta", 3.936, 3.672, 20.061], ["N", 1.875, 3.012, 20.602], ["Ta", 0.859, 1.043, 20.871], ["N", 2.92, 0.387, 21.405], ["Ta", 1.835, 4.964, 21.667], ["N", 3.892, 4.305, 22.201], ["Ta", 2.881, 2.341, 22.467], ["N", 0.822, 1.681, 23.004], ["Ta", 3.855, 6.259, 23.268], ["N", 1.796, 5.599, 23.804], ["Ta", 0.785, 3.634, 24.069], ["N", 2.843, 2.975, 24.602]], "upper_crystal": {"fills_the_heights_above_A": 24.736, "vectors_A": [[-4.1164, 0.0, 0.0], [0.0732, -6.5428, 0.0], [1.0474, -2.6242, 0.7999]], "atoms_A": [["Ta", 2.952, -0.25, 19.271], ["N", 2.915, 0.386, 21.404]]}}, "notes_on_the_results": {"doubts": ["In r²SCAN, PBEsol and LAK: a crystal has few channels. "]}, "run_times": ["r²SCAN relaxation between two leads, in our DFT code (85 atoms): 19 s on one H100.", "r²SCAN transmission in our DFT code (176 atoms): 285 s on one H100.", "PBEsol transmission in our DFT code (176 atoms): 314 s on one H100.", "LAK transmission in our DFT code (176 atoms): 327 s on one H100.", "transmission in our DFT code, with no result as it ran out of memory, 2 runs: 39 to 53 s each on one H100.", "PBEsol+SOC transmission in our DFT code, in which at least one calculation stopped for want of memory, 2 runs: 3 s each on 32 vCPUs (AMD EPYC)."]}